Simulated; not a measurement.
{"formula": "VCu2", "space_group": "P6/mmm", "property": "magnetic ordering temperature, exchange couplings and magnons", "method": {"name": "r²SCAN linear response, with a classical Monte Carlo", "program": "The DFT code and UppASD 6.0.2"}, "notes": ["The spins are turned slightly, with all the electrons free to relax, and the energy is mapped on E = −Σ J e·e over pairs of unit vectors, so a positive J favours parallel spins.", "The Curie–Weiss temperature is much rougher than an ordering temperature, and can have the wrong sign where couplings compete.", "A coupling's neighbours are the number of such pairs that an atom of its first site has, on average."], "caution": "Some of these results are doubtful; see the notes after them.", "values": {"neel_temperature_K": 588, "mean_field_temperature_K": 1070, "curie_weiss_temperature_K": -1710, "model_keeps_the_order": true, "magnon_bandwidth_meV": 590, "fastest_magnon_speed_km_per_s": 300, "slowest_magnon_speed_km_per_s": 84, "mean_spins_with_what_they_induce_μB": {"V": 1.13}, "chief_couplings": [{"pair": "V–V", "distance_Å": 2.43, "neighbours": 2, "spins": "opposed", "J_meV": -98.7}, {"pair": "V–V", "distance_Å": 4.16, "neighbours": 6, "spins": "parallel", "J_meV": -10.7}, {"pair": "V–V", "distance_Å": 4.82, "neighbours": 12, "spins": "opposed", "J_meV": -11.6}, {"pair": "V–V", "distance_Å": 4.86, "neighbours": 2, "spins": "parallel", "J_meV": 8.9}, {"pair": "V–V", "distance_Å": 6.4, "neighbours": 12, "spins": "parallel", "J_meV": -1.5}, {"pair": "V–V", "distance_Å": 7.3, "neighbours": 2, "spins": "opposed", "J_meV": -6.4}]}, "structure": {"cell": {"a": 4.16, "c": 2.432}, "sites": [["V", "1a", 0, 0, 0], ["Cu", "2d", "1/3", "2/3", 0.5]], "relaxed_in": "r²SCAN", "starting_structure": "a calculated one from the Alexandria database"}, "ground_state": {"method": "r²SCAN", "program": "dft", "energy_above_hull_meV_per_atom": null, "magnetic_order": "antiferromagnetic"}, "notes_on_the_results": {"notes": ["The state that began with all its spins parallel has lost its moments, and lies 60 meV per spin above this order in r²SCAN, which is far less than parallel spins do in the model. So its spins don't follow the model, and none of these values can be relied on.", "In this calculation it is a metal.", "All of one atom's couplings add up to: V +277 meV. In such a sum each counts as positive where it favours this order. The model fades them out between 12 and 24 Å, and each sum is of the faded ones, though the chief couplings are given whole. In the model, parallel spins lie 360 meV per spin above this order, with the structure held.", "In the model this order is stable against every small turn, so no spiral, canting or other order lies lower.", "Moments this small change their size as they turn, which the model leaves out, so the temperatures may be wrong by a factor of two or more. Couplings that oppose this order cancel 31% of those that favour it. The Monte Carlo's figure is sensitive to errors in that share.", "The magnons are from linear spin-wave theory without anisotropy. The higher magnons would be broadened by the electrons' spin flips. The model holds these small moments at a fixed size, so its magnons may be far off.", "The response is on a k-mesh of 1,440 points, with a smearing of 0.1 eV.", "A metal's distant couplings converge slowly. In our test on 142 metals of up to 16 atoms, by the force theorem, a k-mesh 1.5 times as fine, with the couplings faded out by 36 Å, changed the mean-field temperature by a median 1%. It changed those stiffnesses and magnon speeds that we would give as values by a median 3%, and one in ten by over 14%, and it reversed the order's stability against small turns in 9 of the metals.", "The remaining notes are on the crystal's structure and ground state.", "The energy above the hull isn't given, since it didn't pass our checks.", "Only some starts reach its moments, and DFT often gives such a metal moments that the real one lacks, so this one's may not be real."]}, "run_times": {"this_property": ["r²SCAN single point (6 atoms, 294 k-points, spin-polarised, light settings): 7 s on 4 vCPUs (Intel Xeon).", "r²SCAN single point with exchange couplings (6 atoms, 1,440 k-points, spin-polarised): 3.1 min on 8 vCPUs (Intel Xeon).", "UppASD, classical Heisenberg Monte Carlo temperature scan with the model's ground state and spin waves (2 spins and 1,566 couplings per cell, supercells of some thousands of spins): 9.3 min on 4 vCPUs (Intel Xeon).", "Together these used 62 vCPU-minutes."]}}